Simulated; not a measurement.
{"material": "amorphous Ga₅₄In₂₆Zn₂₀ oxide", "nominal_atomic_percent": {"Ga": 22.5, "In": 10.83, "O": 58.33, "Zn": 8.33}, "how_its_cells_were_made": "The learned potential PET-MAD-S 1.6 cooled 6 melts of about 102 atoms (starting temperature 3000 to 3300 K) at 67 to 73 K/ps, with its pressure corrected to DFT's, to 45% of their starting temperature, and then to 300 K in a few ps. VASP, in r²SCAN+rVV10 without spin, then relaxed each glass's atoms and volume at 0 K. Springs kept the hot anions from pairing. So fast a quench leaves more disorder than a real glass has, and the composition may really crystallise or unmix.", "cell": "Number 4 of 6. One cell's values scatter about the glass's.", "atoms_in_the_cell": {"Ga": 23, "In": 11, "O": 60, "Zn": 9}, "structure": {"method": "A learned potential's quench, last relaxed in r²SCAN+rVV10 by our DFT code.", "cubic_cell_side_angstrom": 10.838, "positions_angstrom": {"Ga": [[10.5, 1.03, 10.6], [10.46, 3.99, 4.6], [3.8, 3.97, 4.03], [6.96, 8.15, 3.69], [3.91, 6.79, 9.2], [0.65, 1.65, 7.48], [0.15, 4.49, 0.41], [7.82, 4.44, 0.57], [1.85, 7.26, 7.0], [4.53, 5.8, 6.56], [1.96, 10.14, 6.32], [8.1, 0.31, 5.02], [3.45, 7.96, 4.25], [3.55, 9.31, 0.2], [9.17, 2.1, 2.21], [1.51, 5.85, 3.41], [0.19, 0.8, 4.29], [8.93, 8.42, 8.97], [6.86, 4.63, 5.05], [5.13, 10.38, 5.71], [6.21, 2.01, 9.99], [8.73, 0.32, 8.26], [8.72, 3.17, 6.75]], "In": [[10.3, 5.73, 8.43], [2.92, 3.85, 9.54], [7.1, 7.85, 6.59], [1.88, 4.22, 6.6], [9.34, 6.7, 2.43], [7.03, 5.09, 8.65], [1.04, 9.28, 1.92], [1.02, 9.24, 9.49], [6.51, 7.5, 0.76], [6.2, 2.16, 2.79], [5.87, 9.69, 9.11]], "O": [[4.12, 10.65, 9.85], [3.48, 5.65, 3.24], [9.11, 0.73, 0.98], [10.16, 1.57, 8.76], [1.83, 7.74, 3.34], [10.66, 2.7, 0.86], [7.02, 9.23, 2.04], [3.2, 2.54, 3.05], [3.69, 10.34, 1.71], [9.43, 5.43, 0.67], [7.41, 3.35, 9.98], [5.52, 9.1, 7.18], [5.69, 3.83, 3.86], [2.56, 2.55, 0.24], [9.94, 8.53, 1.73], [9.75, 10.41, 4.68], [0.86, 4.68, 9.61], [0.63, 5.92, 6.74], [7.52, 8.75, 10.19], [1.43, 4.94, 1.7], [9.71, 10.1, 9.6], [7.88, 3.41, 2.04], [7.04, 0.59, 9.09], [7.94, 1.32, 3.52], [5.07, 8.26, 3.49], [10.5, 5.68, 3.72], [3.98, 4.06, 5.9], [3.37, 9.7, 5.19], [8.61, 4.07, 5.06], [7.28, 6.63, 2.55], [4.53, 0.91, 6.76], [1.58, 4.29, 4.54], [2.64, 8.01, 8.5], [1.73, 10.75, 8.08], [0.84, 8.68, 6.29], [5.66, 1.55, 0.87], [8.23, 6.86, 8.08], [8.93, 4.28, 8.16], [8.62, 9.42, 7.34], [10.58, 7.62, 9.2], [8.38, 1.31, 6.61], [2.17, 2.61, 7.92], [4.73, 2.62, 8.99], [1.21, 0.92, 5.8], [10.54, 2.42, 3.51], [6.7, 3.79, 6.81], [6.74, 5.72, 10.68], [6.09, 6.24, 5.51], [5.09, 0.64, 3.93], [6.81, 9.81, 5.03], [5.43, 6.41, 8.11], [8.41, 7.71, 4.84], [10.68, 3.12, 6.37], [3.25, 6.93, 5.78], [4.84, 8.12, 10.42], [2.07, 8.28, 0.37], [1.39, 0.07, 3.15], [1.06, 10.74, 0.19], [3.81, 5.51, 10.51], [3.11, 5.39, 7.94]], "Zn": [[3.18, 0.63, 3.55], [1.63, 2.81, 1.94], [8.59, 9.75, 0.9], [3.76, 1.2, 0.62], [5.14, 2.68, 6.97], [5.4, 10.08, 2.6], [3.31, 5.62, 1.38], [9.85, 8.74, 5.68], [3.45, 0.99, 8.4]]}}, "density": {"method": "The volume that VASP's r²SCAN+rVV10 gave after the learned potential's quench.", "known_error": "It was 4% from the measured density (root mean square) in 45 oxide glasses and dense films.", "g_per_cm3": 5.76}, "thermal_conductivity": {"method": "Calculated by the harmonic theory of Allen and Feldman, in r²SCAN+rVV10 without spin, by our plane-wave PAW DFT code. That relaxed the cell's atoms again at its volume, to 0.003 eV/Å, and found its force constants by perturbation theory, at 500 eV and Γ. They were interpolated to 4×4×4 wavevectors, with the long-ranged forces of the Born charges. A mode's diffusivity sums its couplings to the others by the heat flux, and we gave that sum's delta function a Gaussian's standard deviation of 1 meV, which is four spacings of the lower half of the modes. The modes have Bose–Einstein statistics, and the structure is frozen at every temperature. Anharmonicity, the long free paths of sound waves, any electrons' heat and a film's interfaces are left out.", "known_error": "It usually reads low, and it failed its check on films. For about 55 bulk oxide glasses at room temperature, it gave a median 0.8 of the measured value, and 0.65 to 1.1 for eight in ten. About a quarter of those were measured as diffusivities, which we multiplied by our own heat capacities. For 19 oxide and nitride films the median was 0.8 too, but that range was 0.5 to 1.6, and it predicted the changes between one laboratory's films no better than assuming none. In–Zn and In–Ga–Zn oxides read 0.45 to 0.75, and no oxide of Hf or Zr could be checked. Other temperatures are nearly unchecked, and the cold values can be much lower still, as Si₃N₄'s was at 100 K.", "at_300_k_w_per_m_k": 0.78, "along_x_y_and_z_at_300_k_w_per_m_k": [0.846, 0.729, 0.766], "by_temperature_w_per_m_k": {"100 K": 0.441, "150 K": 0.578, "200 K": 0.671, "250 K": 0.735, "300 K": 0.78, "400 K": 0.835, "500 K": 0.864, "600 K": 0.882}}, "dielectric_response": {"method": "Perturbation theory in r²SCAN+rVV10 by our DFT code, on a shifted 2×2×2 mesh, with the ions' part from the harmonic modes at Γ. One soft mode can dominate that part in a cell.", "known_error": "These weren't themselves checked against measurements. In 356 oxide cells both constants were a median 2% above those of a method in VASP, whose static constant erred by about 25% against measured oxides. That one was 1.6 to 1.8 times too high for five of nine films with much La or Zr, and only 0.4 to 0.6 of the four highest measured constants, those of Nb₂O₅, SrTa₂O₆, LaLuO₃ and a bismuth borate.", "electronic_dielectric_constant": 3.89, "static_dielectric_constant": 12.5, "mean_born_charges_e": {"Ga": 2.95, "In": 3.21, "O": -2.03, "Zn": 2.11}}, "run_times": ["r²SCAN+rVV10 relaxation, perturbation theory with a field and Allen–Feldman sums in our DFT code (103 atoms): 659 s on 16 vCPUs (AMD EPYC)."]}